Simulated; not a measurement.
{"film": "amorphous In–Zn oxide (In:Zn = 2:1)", "defect": "two H in an oxygen vacancy", "method": "Plane-wave PAW DFT in VASP 6.6.1, with the potentials In_d, Ga_d_GW, Zn, O and H, at 450 eV, in a periodic amorphous cell of about 72 metal atoms, made self-consistent at the one k-point (¼, ¼, ¼). Each run begins with a rough one in PBEsol, which in a charged cell gives a BRMIX warning, as it starts from neutral atoms. Every run is a single point at a structure that r²SCAN relaxed in our DFT code, in a cell that a learned potential had quenched. A defect's structure is a minimum from a search about one site. It needn't be the lowest there, nor its charge the stable one. The cell has one defect for about 100 O, and a uniform background cancels any charge. Its O are matched to the perfect film's by the least movement, which also names any vacant site, and a distance from the defect is from the nearest of that site and its H. r²SCAN and LAK are meta-GGAs, and HSE06 is a screened hybrid. A shift is a core electron's binding energy, as XPS sees it, less its element's mean in the perfect cell. An initial-state shift has no hole, and is that of the depth of r²SCAN's 1s level, for the metals too. A shift with the hole comes from the cost in total energy of taking an electron from one atom's O 1s, In 3d, Ga 2p or Zn 2p shell and out of the cell, while the valence electrons relax, without spin, and the atoms and the other core electrons are held. That cost less the 1s level's depth is set against its mean over eight O, or two atoms of that metal, drawn at random from the perfect cell, and the difference is added to the initial-state shift. A defect's cell is aligned with the perfect one on the levels of the half of the atoms that lie furthest from the defect. The atoms described are any hydroxyl's O, the nearest metal to any H on metal and, where electrons are trapped, the nearby metal or pair of metals whose spheres gain most s electrons in r²SCAN. Beside an H, those must also match the metals that hold the electrons in our DFT code. If that leaves no O or no metal, the most changed one is added, which is that within 4 Å whose 1s level the defect moves most, up or down. In, Ga and Zn count as bonded to O within 2.65, 2.35 and 2.5 Å, and to H within 2.45, 2.2 and 2.25, and H to O within 1.3.", "film's_making": "The film is modelled by 8 cubic, periodic and stoichiometric cells of 168 atoms, with no surface and no hydrogen of their own. A learned potential cooled each from a melt, at 30 K/ps from 1,900 to 700 K, at no pressure. Most compositions were cooled more slowly, but those like this one then tend to crystallise. r²SCAN relaxed the cells to zero pressure, though a cube keeps a shear stress of about 1 GPa, and aged them: it put a vacancy (neutral, and +2) or a proton at each O, or a hydride beside each metal atom, relaxed, undid that and relaxed again, and kept any form that was over 0.04 eV lower with no O–O or metal–metal bond. A wider search can still find lower ones. A sputtered or ALD film isn't made so, and its structure may differ.", "known_errors": "An initial-state shift can have the wrong sign beside a defect: in our first 450 or so defects, r²SCAN's hole added 0.4 to 1.0 eV at a hydroxyl, and took 0.3 to 1.0 eV from a metal with trapped electrons, 0.2 ± 0.1 from a hydride's metal and 0.1 ± 0.2 from an O beside a vacancy. Beside a charged defect that was alone, with no free carriers, the shifts would be roughly 0.2 eV higher for each positive charge and lower for each negative one, which can be 100% of them, and that isn't added. The few drawn atoms leave the zero of the shifts with a hole unsure by about 0.04 eV, or 8% of a shift of 0.5 eV. In five defects' cells, a cutoff of 600 eV or four k-points moved r²SCAN's shifts by at most 0.01 eV, or 2% of their mean size. Between gases, such shifts were within about 5% of those of PySCF with all electrons, though each metal had only two or three gases. No larger cell was tried, and no second code has repeated a film.", "lab_check": "Against hydroxyls' measured O 1s shifts in eight crystalline hydroxides and oxyhydroxides, r²SCAN's were 14% (0.16 eV) off on average, mostly too small, which passes our bar of 25%. LAK's and HSE06's were 12% off. In amorphous InGaZnO₄, ZnGa₂O₄ and ZnAl₂O₄, seven separations of O 1s from a metal's line, less the same in that metal's own oxide, were 92% (0.23 eV) off in r²SCAN, which misses that bar, though the sources themselves scatter by 0.1 to 0.3 eV. The shifts of metal–metal bonds in GaSe and InSe had the right sign and were 33% too small, but are too few for a test. No shift at a vacancy or a hydride was checked.", "series": "XPS shifts: pairs of H in oxygen vacancies in amorphous In–Zn oxide (In:Zn = 2:1)", "cell": {"name": "cell 6, site 77", "atoms_with_no_defect": "In48 Zn24 O96", "side_Å": 13.01, "film's_density_g/cm³": 6.48}, "charge": "+2", "hydrogen_is": "one H on metal and a hydroxyl", "metals_about_the_vacant_site_in_the_perfect_film": "InZn2", "atoms_within_4_Å_of_the_defect_or_described_below,_by_their_numbers_in_this_cell,_xyz_in_Å": "the vacant site: -0.01 -0.07 -0.46; H 167: 0.00 0.00 0.00; H 168: -0.25 0.14 2.16; O 84: -0.26 0.40 3.09; Zn 71: 0.75 -1.57 -0.03; In 41: -1.12 1.69 -0.22; Zn 52: -0.91 -1.35 3.80; O 101: -1.29 -2.01 2.00; Zn 49: 1.96 0.56 -1.82; O 125: 1.95 -1.48 -1.71; O 140: 0.54 0.52 -3.16; In 40: 1.84 1.12 3.77; O 147: -2.84 0.42 0.00; In 45: -0.76 2.81 3.25; Zn 67: 1.77 -1.95 2.70; O 112: 2.52 1.68 -0.42; O 118: -1.94 1.63 -2.16; O 95: 2.84 -0.13 2.39; O 76: -1.97 2.69 1.47; O 142: 1.35 2.86 2.47; In 19: -3.01 -1.34 1.12; O 77: -0.15 -3.43 -0.24; In 36: -2.97 -0.38 -2.07; O 99: 2.12 -2.48 0.91; O 150: 0.87 -2.21 4.38; O 130: -0.01 3.48 -0.38; O 116: 0.29 2.16 4.97; In 28: 0.70 -1.63 -3.52; Zn 51: 1.65 3.06 0.60; O 113: -1.55 -1.64 -3.34; O 152: -2.95 -2.18 -0.91; O 79: -3.88 0.20 2.64; Zn 64: -0.50 2.14 -3.34; In 27: -1.48 -3.32 -1.91; Zn 69: 3.75 0.80 0.86", "atoms": [{"line": "O 1s of atom 84", "is": "a hydroxyl's O", "neighbours_(and_how_many_O_each_metal_has)": "Zn at 2.00 Å (4 O), In at 2.32 Å (6 O), In at 2.46 Å (6 O); H at 0.969 Å", "from_the_defect_Å": 0.97, "in_the_perfect_film": "Zn at 1.89 Å (4 O), In at 2.16 Å (6 O), In at 2.21 Å (6 O)", "moved_from_there_Å": 0.09, "initial-state_shift_in_r²SCAN_eV": 1.3, "of_which_the_change_from_the_perfect_film_eV": 1.69, "shift_with_the_hole_eV": {"r²SCAN": 2.05, "LAK": 2.24, "HSE06": 2.08}}, {"line": "Zn 2p of atom 71", "is": "the nearest metal to an H on metal", "neighbours": "O at 1.89, 2.06 and 2.08 Å; H at 1.74 Å; nearest metal Zn at 2.94 Å", "from_the_defect_Å": 1.74, "in_the_perfect_film": "O at 1.87, 1.98, 2.08 and 2.11 Å; nearest metal Zn at 2.71 Å", "moved_from_there_Å": 0.69, "initial-state_shift_in_r²SCAN_eV": 1.12, "of_which_the_change_from_the_perfect_film_eV": 0.87, "shift_with_the_hole_eV": {"r²SCAN": 0.82, "LAK": 0.84, "HSE06": 0.84}}], "other_atoms_within_4_Å": {"columns": "the atom (and its neighbours), its distance from the defect in Å, its initial-state shift in r²SCAN, and the change in that from the perfect film, in eV", "rows": ["In 41 (4 O and 1 H, was 5 O) 2.04 0.84 0.74", "Zn 52 (4 O) 2.31 0.46 0.16", "O 101 (InZn2, was InZn3) 2.39 0.21 -0.30", "Zn 49 (4 O, was 5 O) 2.47 0.07 0.57", "O 125 (InZn3, was In2Zn2) 2.72 0.57 0.61", "O 140 (InZn3) 2.81 0.02 0.32", "In 40 (6 O) 2.81 -0.15 0.25", "O 147 (In4) 2.87 0.44 0.21", "In 45 (6 O) 2.93 0.48 0.31", "Zn 67 (4 O) 2.96 0.47 -0.07", "O 112 (InZn3) 3.06 -0.14 0.20", "O 118 (In3Zn) 3.08 0.36 0.13", "O 95 (In2Zn2) 3.11 0.09 0.07", "O 76 (In4) 3.15 0.51 -0.06", "O 142 (In3Zn) 3.17 0.04 0.17", "In 19 (5 O) 3.30 0.24 -0.12", "O 77 (In2Zn2) 3.37 0.53 0.30", "In 36 (6 O, was 5 O) 3.38 0.47 0.05", "O 99 (InZn2, was In2Zn2) 3.39 -0.26 -0.03", "O 150 (In2Zn2) 3.42 0.47 0.11", "O 130 (In2Zn2) 3.50 0.32 0.17", "O 116 (In3Zn) 3.50 0.18 0.45", "In 28 (6 O) 3.50 0.34 0.20", "Zn 51 (4 O) 3.52 -0.20 0.10", "O 113 (In4) 3.62 0.32 0.09", "O 152 (In3Zn) 3.65 0.41 0.02", "O 79 (In4) 3.66 0.15 0.00", "Zn 64 (4 O) 3.66 -0.15 0.10", "In 27 (5 O) 3.85 0.20 0.02", "Zn 69 (4 O) 3.93 -0.13 0.07"]}, "initial-state_shifts_in_r²SCAN_of_the_cell's_94_O_other_than_a_hydroxyl's": {"mean_change_from_the_perfect_film_of_the_17_within_4_Å_eV": 0.15, "greatest_eV": {"here": 0.81, "at_the_same_sites_in_the_perfect_film": 0.66}, "number_over_+0.8_eV": {"here": 1, "at_the_same_sites_in_the_perfect_film": 0}}, "rough_addition_to_the_shifts_beside_the_defect_if_it_were_alone,_with_no_background_or_free_carriers,_as_a_point_charge_in_the_film's_calculated_static_permittivity_eV": 0.37, "mean_seconds_for_one_hole_on_16_vCPUs,_with_the_last_two_starting_from_r²SCAN's_orbitals": {"the start in PBEsol": 220, "r²SCAN": 466, "LAK": 510, "HSE06": 2402}, "run_times": ["r²SCAN ground state, with core levels and field gradients, in VASP, 2 runs (168 to 169 atoms): 589 to 669 s each on 16 vCPUs (Intel Xeon).", "single points with a core hole in r²SCAN, then LAK, then HSE06, in VASP, 2 runs (169 atoms): 3,083 to 4,119 s each on 16 vCPUs (AMD EPYC).", "LAK ground state, with core levels and field gradients, in VASP (169 atoms): 695 s on 16 vCPUs (Intel Xeon).", "HSE06 ground state, with core levels and field gradients, in VASP (169 atoms): 2,522 s on 16 vCPUs (Intel Xeon)."]}